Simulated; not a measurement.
{"series": "Capture at the levels of Mg_Al–Cu_i in α-Al₂O₃", "what_changes": "the charge", "about": "These values are gathered from the members' own records, and the series may have further members that aren't given here. A pair of members is compared in the methods that have both. The methods disagree on it if two put it in opposite orders, each by more than any stated margin, and it's otherwise too close to tell if one is within that margin. Signs are counted likewise. A percentage is null where the mean size is within the margin. Agreement between methods doesn't show that they're right.", "quantities": [{"quantity": "the level above the valence band, in eV", "methods_and_checks": ["DFT, in supercells of 120 to 224 sites, with the screened hybrid HSE06, r²SCAN with 1/ε∞ of exact exchange (DD-r²SCAN), the middle-range hybrid HISS and plain r²SCAN. Each has its own band edges and its own curves, along the line between the two charges' minima. A small v is a vacancy. HSE06's levels passed their lab check, missing 55 measured ones, mostly in Si, Ge and GaN, by 0.13 eV on average (10% of the gap), while HISS's and r²SCAN's failed it. HSE06's differences within a host missed by 0.14 eV, nearly their own mean size, its only three in oxides were about 0.4 eV too shallow, and no gate oxide or silicon nitride was checked."], "members": [{"member": "(+2/+1)", "note": "Its own record has further notes.", "HSE06": 1.22, "DD-r²SCAN": 2.1, "HISS": 1.53, "r²SCAN": 0.93}, {"member": "(+1/0)", "note": "Its own record has further notes.", "HSE06": 3.31, "DD-r²SCAN": 4.62, "HISS": 3.89, "r²SCAN": 2.59}], "agreement": {"margin": 0.03, "all methods": {"on_each_member's_sign": {"disagree": 0}, "on_each_pair's_order": {"disagree": 0}}, "DD-r²SCAN against HSE06": {"on_each_member's_sign": {"disagree": 0}, "on_each_pair's_order": {"disagree": 0}, "mean_difference": 1.1, "mean_absolute_difference_as_percent_of_the_mean_size": 48.3, "mean_absolute_difference_in_changes_between_members_as_percent_of_their_mean_size": 20.6}, "HISS against HSE06": {"on_each_member's_sign": {"disagree": 0}, "on_each_pair's_order": {"disagree": 0}, "mean_difference": 0.445, "mean_absolute_difference_as_percent_of_the_mean_size": 19.6, "mean_absolute_difference_in_changes_between_members_as_percent_of_their_mean_size": 12.9}, "r²SCAN against HSE06": {"on_each_member's_sign": {"disagree": 0}, "on_each_pair's_order": {"disagree": 0}, "mean_difference": -0.505, "mean_absolute_difference_as_percent_of_the_mean_size": 22.3, "mean_absolute_difference_in_changes_between_members_as_percent_of_their_mean_size": 20.6}}}, {"quantity": "the mean of the two charges' relaxation energies, in eV", "methods_and_checks": ["DFT, in supercells of 120 to 224 sites, with the screened hybrid HSE06, r²SCAN with 1/ε∞ of exact exchange (DD-r²SCAN), the middle-range hybrid HISS and plain r²SCAN. Each has its own band edges and its own curves, along the line between the two charges' minima. A small v is a vacancy. These missed their lab check: 20 in HSE06, mostly in GaN, were too large by 0.17 eV on average (53% of their mean), as an offset and not a factor, though changes within a host were good to 28%."], "members": [{"member": "(+2/+1)", "note": "Its own record has further notes.", "HSE06": 1.22, "DD-r²SCAN": 1.33, "HISS": 1.32, "r²SCAN": 1.1}, {"member": "(+1/0)", "note": "Its own record has further notes.", "HSE06": 1.47, "DD-r²SCAN": 1.55, "HISS": 1.56, "r²SCAN": 1.35}], "agreement": {"margin": 0.03, "all methods": {"on_each_member's_sign": {"disagree": 0}, "on_each_pair's_order": {"disagree": 0}}, "DD-r²SCAN against HSE06": {"on_each_member's_sign": {"disagree": 0}, "on_each_pair's_order": {"disagree": 0}, "mean_difference": 0.095, "mean_absolute_difference_as_percent_of_the_mean_size": 7.1, "mean_absolute_difference_in_changes_between_members_as_percent_of_their_mean_size": 12.0}, "HISS against HSE06": {"on_each_member's_sign": {"disagree": 0}, "on_each_pair's_order": {"disagree": 0}, "mean_difference": 0.095, "mean_absolute_difference_as_percent_of_the_mean_size": 7.1, "mean_absolute_difference_in_changes_between_members_as_percent_of_their_mean_size": 4.0}, "r²SCAN against HSE06": {"on_each_member's_sign": {"disagree": 0}, "on_each_pair's_order": {"disagree": 0}, "mean_difference": -0.12, "mean_absolute_difference_as_percent_of_the_mean_size": 8.9, "mean_absolute_difference_in_changes_between_members_as_percent_of_their_mean_size": 0.0}}}, {"quantity": "the classical barrier to capturing a hole, in eV, where the level is in the gap and the curves give one under 2.5", "methods_and_checks": ["DFT, in supercells of 120 to 224 sites, with the screened hybrid HSE06, r²SCAN with 1/ε∞ of exact exchange (DD-r²SCAN), the middle-range hybrid HISS and plain r²SCAN. Each has its own band edges and its own curves, along the line between the two charges' minima. A small v is a vacancy. These missed their lab check: half of 16 in HSE06 were 0.12 to 2.3 eV where the measured activation energy is under 0.09, so a high one doesn't show that the real capture is slow."], "members": [{"member": "(+2/+1)", "note": "Its own record has further notes.", "HSE06": 0.0, "HISS": 0.02, "r²SCAN": 0.0}, {"member": "(+1/0)", "note": "Its own record has further notes. HSE06's, DD-r²SCAN's, HISS's and r²SCAN's rest on an extended curve."}]}]}